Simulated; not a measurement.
{"formula": "La8IrGa3", "space_group": "P6_3mc", "property": "Mössbauer parameters", "of": {"nucleus": "193Ir"}, "method": {"name": "r²SCAN", "program": "dft", "known_error": "These runs use's own PAW data, which differ from the ground state's."}, "notes": ["Spin–orbit coupling is left out, which can move the gradients at and beside Ir. In our tests it moved some heavy elements' by next to nothing, and Bi's in Bi₂Se₃ by over half."], "values": {"sites": {"Ir": {"isomer_shift_mm_per_s": 2.77, "quadrupole_splitting_mm_per_s": 3.67, "Vzz_1e21_V_per_m2": 23.8, "asymmetry": 0, "Vzz_axis": "along c (towards a neighbouring La)"}}}, "structure": {"cell": {"a": 10.347, "c": 7.815}, "sites": [["La", "2a", 0, 0, 0], ["La", "2b", "1/3", "2/3", 0.0942], ["La", "6c", 0.1659, 0.8341, 0.8133], ["La", "6c", 0.458, 0.542, 0.4909], ["Ir", "2b", "1/3", "2/3", 0.7358], ["Ga", "6c", 0.1665, 0.8335, 0.2199]], "relaxed_in": "r²SCAN", "starting_structure": "a guess, made by putting other elements into a known structure and scaling its cell"}, "ground_state": {"method": "r²SCAN", "program": "dft", "energy_above_hull_meV_per_atom": 0, "magnetic_order": "none"}, "notes_on_the_results": {"notes": ["The parameters are for atoms at rest. Velocities are for the γ ray of 73 keV. The splitting has the sign of eQVzz, for the ground level's tabulated quadrupole moment Q of +751 mb (Stone, IAEA, INDC(NDS)-0833, 2021).", "By Löwdin's projections in the DFT code, Ir's d orbitals hold 7.93 electrons, and dxy + dx²−y² − (dxz + dyz)/2 − dz² is +0.01, with z along the axis of Vzz. These counts move charge from anions to cations, so they compare only between sites with like neighbours, and to about 0.03 electron. A positive imbalance makes Vzz more positive, but uneven p orbitals, which aren't counted, often outweigh it.", "The isomer shift is against Ir metal, from the density at the nucleus by a straight line that is fitted to the measured shifts of 7 sites. So few sites make the known error itself unsure, and five of them are complex ions, which we calculated in salts of our own choice."]}, "run_times": {"this_property": ["r²SCAN single point with electric field gradients (24 atoms, 288 k-points): 6.2 min on 4 vCPUs (Intel Xeon).", "r²SCAN single point with electric field gradients on a coarser k-mesh as a check (24 atoms, 175 k-points): 4.2 min on 4 vCPUs (Intel Xeon).", "r²SCAN single point (24 atoms, 175 k-points): 60 s on 16 vCPUs (Intel Xeon).", "Together these used 58 vCPU-minutes."]}}